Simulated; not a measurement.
{"formula": "Rb5NpO6", "space_group": "C2/m", "property": "orbital make-up of the electronic states", "method": {"name": "r²SCAN, with Löwdin's projections of the states", "program": "our DFT code", "known_error": "In our tests on 61 crystals, our DFT code and VASP agreed within 0.05 eV on a centre and 1 point on a share nine times in ten, but another choice of orbitals often changes a share by 10 to 60% of itself, and typically moves a centre by 0.1 eV, or by 0.3 for an early metal's d and 0.7 for a metal's p."}, "notes": ["Our DFT code projects the states on free atoms' orbitals, made orthogonal by Löwdin's method, and our own script averages over energy, so counts and shares are approximate.", "A shell's centre is the mean energy of the middle 80% of its filled states, over all its element's atoms, and its marks are the means around their 10% and 90% points. Its count includes its share of the bonds, so a formally empty shell has one too.", "What a shell has below the lowest energy that is counted, as in the 2s bands of N, O and F, is left out, so its count can be short.", "Energies are from the valence-band top, and states are counted down to −12 eV, or −17 for Rb 4p. A shell may have gaps between its marks, so its centre is a mean and needn't be a level. Weight in a distant band can pull a mark far out, and the centre too.", "In reality the 5f states of Np are much changed by spin–orbit coupling and by correlation, which are left out, so their figures are only a rough guide.", "The shares of the highest filled and the lowest empty state are means over any states that are degenerate with them. Those within 0.3 eV can differ, since a flatter band nearby can outweigh that state.", "The rest of the states lies in shells that aren't named, such as most elements' outer s, or in no orbital, as between the atoms. Most metals' empty p shells aren't projected on, so their neighbours' counts and shares take in part of that weight.", "The d shell of Np is wide enough to take in part of the neighbours' states, so its weight in the filled states can be too high.", "These states are calculated without spin–orbit coupling, which would split Rb 4p.", "The remaining notes are on the crystal's structure and ground state.", "Where empty 5f levels set the gap, that in r²SCAN can be far narrower than a hybrid functional's, and we haven't tested it against measurement.", "With spin–orbit coupling a gap in r²SCAN is usually too narrow, so it needn't be nearer the real one than the gap without."], "values": {"filled_shells": {"Rb 4p": {"electrons_per_atom": 5.9, "centre_eV": -9.93, "lower_mark_eV": -10.5, "upper_mark_eV": -9.4}, "Np 6d": {"electrons_per_atom": 1.8, "centre_eV": -2.52, "lower_mark_eV": -4.0, "upper_mark_eV": -2.3}, "Np 5f": {"electrons_per_atom": 3.5, "centre_eV": -1.59, "lower_mark_eV": -2.0, "upper_mark_eV": -0.5}, "O 2p": {"electrons_per_atom": 4.8, "centre_eV": -1.41, "lower_mark_eV": -2.7, "upper_mark_eV": -0.2}}, "shares_within_0.3_eV_of_the_valence_band_top_percent": {"O 2p": 85, "Np 5f": 6, "the rest": 9}, "shares_within_0.3_eV_of_the_conduction_band_bottom_percent": {"Np 5f": 100}, "shares_of_the_highest_filled_state_percent": {"O 2p": 84, "Np 5f": 6, "the rest": 10}, "shares_of_the_lowest_empty_state_percent": {"Np 5f": 100}}, "structure": {"cell": {"a": 6.809, "b": 11.644, "c": 6.607, "beta": 110.34}, "sites": [["Rb", "2a", 0, 0, 0], ["Rb", "4g", 0, 0.3308, 0], ["Rb", "4h", 0, 0.1658, 0.5], ["Np", "2d", 0, 0.5, 0.5], ["O", "4i", 0.3216, 0, 0.6905], ["O", "8j", 0.1862, 0.3769, 0.6924]], "relaxed_in": "r²SCAN", "starting_structure": "a calculated one from the Alexandria database"}, "ground_state": {"method": "r²SCAN", "program": "our DFT code", "energy_above_hull_meV_per_atom": 0, "magnetic_order": "none"}, "notes_on_the_results": {"notes": ["The highest energy at which Rb 4p holds most of the states is −9.29 eV, and the next band begins 6.45 eV above that."]}, "run_times": {"this_property": ["Our DFT code, r²SCAN single point with density of states (12 atoms, 100 k-points, 900-point k-mesh for the density of states): 20 s on 16 vCPUs (AMD EPYC)."]}}